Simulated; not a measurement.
{"property": "core-level binding energies and their shifts (XPS)", "surface": "hydroxylated monoclinic HfO₂(-111), with 2.3 terminal OH and 2.3 bridging OH per nm²", "species": "MeSO3H (methanesulfonic acid), adsorbed whole. 2 of its O are each bonded to 1 Hf of the surface. It donates 1 hydrogen bond.", "structure_from": "r²SCAN+rVV10 in our DFT code relaxed it, after a search with a learned potential. It's the lowest structure found in which the adsorbate stays whole, but the search also met a lower product of a reaction. In that functional it lies at -1.58 eV from the clean slab and the free adsorbate.", "series": ["Core levels after adsorption of MeSO3H on hydroxylated crystalline oxides, changing the oxide", "Core levels after adsorption of MeSO3H on the metals, nitrides and oxides that meet in selective deposition, changing the surface"], "slab": "The slab was cut from the bulk crystal, with 3 trilayers, of which the lowest is held. Water was split on it, at places that were sought with the learned potential PET-MAD and ranked in r²SCAN+rVV10. Its back has the same ending, which is held too. Here its cell has 16 H, 81 O, 36 Hf, C and S in all, on 1.31 nm², which makes 0.76 of the added species per nm². A terminal OH can lean over to bridge two Hf at almost no change of energy, so an adsorbate can move it. On the like face of ZrO₂ every OH is bridging.", "definition": "A binding energy is the energy that takes one electron out of that atom's core shell, with the other electrons relaxed and the nuclei held, as in the main line of an X-ray photoelectron spectrum (XPS). It counts from the clean face's vacuum level, with the substrate's own lines held where they are on the clean face, as spectra are aligned in practice. A measured spectrum counts from the sample's Fermi level, and so lies several eV lower, so it's the distances between the lines here, the substrate's included, that compare with one. A shift is this line less the other, so that a positive one is a higher binding energy. Its initial-state part is the change in the depth of the shell's Kohn–Sham level without a hole, and its final-state part is the rest, which is negative where the hole is better screened. Satellites, multiplets and vibrations are left out.", "method": "Plane-wave PAW DFT in VASP 6.6.1, in r²SCAN, HSE06 and PBEsol, all on that one structure, with a cutoff of 450 eV, real-space projectors, Gaussian smearing of 0.05 eV, the Γ point, and the Coulomb kernel cut off across the vacuum. The PAW files are H, O, Hf_sv_GW, C and S_GW. Each energy is the difference of two self-consistent total energies, with and without the hole (ΔSCF). The hole is spherical and has no spin, and the rest of the core is frozen. The runs have no spin. The electron leaves the slab. Our own classical correction turns the thin slab, with a hole in every cell, into a thick solid with one hole. It treats the hole as a charge in a layered dielectric (after Komsa and Pasquarello, Phys. Rev. Lett. 110, 095505, 2013), whose permittivity is the slab's own answer to a field in r²SCAN. With a hole the bands' fillings are held, with few or no empty bands, so VASP's warnings of too few bands and of their order are expected. The energy is minimised until a step gains under 3 meV, or for at most 16 steps (twice, if those still gain over 30), in PBEsol from the ground state's orbitals, and then in each other functional from the last one's. That aims at the state which grows out of the ground state, though where the hole pulls an empty level down, electrons can drift into it. Charges are Bader's, from critic2, and count the hole's own. They're only a rough guide to a shift, since a hole makes its atom's basin swell, and the border between two atoms of one element moves easily. So a species' gain of Bader electrons overstates what the hole draws from the slab, most of all where its atom is bonded to the surface. A bond here is a distance within about 0.4 Å of the sum of two covalent radii.", "scale": "The calculation gives only differences, so each functional is made to match one measured line of each element, which no shift depends on: O 1s at 539.9 eV in H2O gas (as given by Ozaki et al., 2016); S 2p3/2 at 170.2 eV in H2S gas (as given by Jolly, 1980); C 1s at 290.84 eV in CH4 gas (as given by Wang and Chong, 2025); Hf 4f7/2 at 14.2 eV from the Fermi level in hafnium (as given by the X-Ray Data Booklet), with HSE06 made to match r²SCAN on HfCl4 gas instead. ", "known_errors": "Our lab check was on OH, water and small molecules on oxides, half of them on TiO₂. r²SCAN missed 14 measured shifts between two lines of one element in one sample by 0.30 eV on average, or 11% of their mean size (HSE06 by 0.31 eV and PBEsol by 0.29 eV), and by 1.1 at most, and had the right sign in 14 of the 14 of 0.2 eV or more. It missed 4 distances between lines of unlike elements by 0.34 eV on average, or 0.16% (HSE06 by 0.26 eV and PBEsol by 0.53 eV), and by 0.5 at most. That met our own marks. It had no case like this one, with such a species on this sort of substrate, so these values' errors may be larger. A transition metal's own line in a compound is less sure: r²SCAN missed 6 measured shifts of Ti, Cr, Fe and Co between gases by 0.45 eV on average, or 18% (HSE06 by 0.30 eV). The scale of Hf is set in a metallic crystal, and carries over to other materials less well. On such scales r²SCAN's binding energies of gases were off from measurements by -0.1 to +0.1 eV for Sn, -1.2 to -0.3 eV for Ti, -1.1 to -0.3 eV for Cr, +0.3 to +0.4 eV for Fe and +0.2 to +0.9 eV for Co (at most 0.3%), and no other element was tested. A distance between such a line and another element's has that error too, and shifts between like compounds should be surer. On the molecules by which we chose the PAW files, r²SCAN's shifts differed on average from those of all-electron PySCF, whose whole core relaxes, by 0.03 eV for O (2%; 8 molecules; 0.05 eV in the final-state part alone), 0.29 eV for S (6%; 6 molecules; 0.05 eV in the final-state part alone), 0.05 eV for C (1%; 10 molecules; 0.03 eV in the final-state part alone) and 0.04 eV for Hf (2%; 3 molecules; 0.25 eV in the final-state part alone). In tests on a few insulators and semiconductors, a line moved by 0.03 eV on average and 0.16 at most with the holes twice as far apart, at the same coverage (21 holes, in PBEsol); by 0.03 eV on average and 0.10 at most with a thicker slab (9 holes, in PBEsol); by 0.01 eV on average and 0.08 at most with a finer k-mesh (15 holes, in PBEsol); by 0.03 eV on average and 0.13 at most with a cutoff of 600 eV and exact projectors (9 holes, in r²SCAN). Between our thin slabs of one compound, the distance of the substrate's own lines from each other varies by up to about 0.4 eV (0.7 in SrTiO₃). No shift of a surface species from a free molecule was checked against measurements, and such a one also has the error of the face's vacuum level. The lines are for this coverage, and include the field of the species in the other cells. In three PBEsol tests outside metals, a quarter of the coverage moved a line by 0.14 to 0.37 eV, or 14 to 27% of the species' change to the vacuum level. A line also depends on its structure: bonds 0.02 Å shorter moved one molecule's Hf 4f by 0.22 eV.", "substrate": {"about": "Its own lines are of a hole on one atom near the clean slab's middle, which is only 5 Å under its outermost atoms, moved by their initial-state shifts to the mean of that element's atoms there.", "binding_energy_eV": {"Hf 4f7/2": {"r²SCAN": 21.33, "HSE06": 21.31, "PBEsol": 20.97}, "O 1s": {"r²SCAN": 535.2, "HSE06": 535.2, "PBEsol": 535.35}}, "standard_deviation_of_those_atoms'_levels_in_r²SCAN_eV": {"Hf": 0.05, "O": 0.21}, "electronic_permittivity_in_the_slab's_middle_in_r²SCAN": 4.4, "change_of_the_vacuum_level_from_the_clean_face's_in_r²SCAN_eV": -0.97}, "lines": [{"line": "O 1s", "atom": "O1", "which_is": "O in MeSO3H, bonded to S, and to Hf of the surface", "atoms_like_it_with_itself": 2, "bond_lengths_ang": {"S": [1.45], "surface Hf": [2.39]}, "height_over_the_clean_face's_outermost_heavy_atom_ang": 0.5, "binding_energy_eV": {"r²SCAN": 538.45, "HSE06": 538.47, "PBEsol": 538.39}, "shifts": [{"from": "the substrate's own line", "eV": {"r²SCAN": 3.24, "HSE06": 3.28, "PBEsol": 3.05}, "initial-state_part_in_r²SCAN_eV": 2.03, "final-state_part_in_r²SCAN_eV": 1.21}, {"from": "free MeSO3H's O bonded to S", "eV": {"r²SCAN": 0.01, "HSE06": 0.02, "PBEsol": -0.12}, "initial-state_part_in_r²SCAN_eV": 1.57, "final-state_part_in_r²SCAN_eV": -1.56}], "in_r²SCAN": {"bader_charge_without_and_with_the_hole_e": [-1.33, -0.76], "species'_gain_of_bader_electrons_with_the_hole": 0.16, "correction_for_the_hole's_images_already_included_eV": 2.67}}, {"line": "S 2p3/2", "atom": "S2", "which_is": "S in MeSO3H, bonded to 3 O and C", "atoms_like_it_with_itself": 1, "bond_lengths_ang": {"O": [1.45, 1.45, 1.56], "C": [1.75]}, "height_over_the_clean_face's_outermost_heavy_atom_ang": 1.2, "binding_energy_eV": {"r²SCAN": 175.13, "HSE06": 175.38, "PBEsol": 174.69}, "shifts": [{"from": "free MeSO3H's S bonded to 3 O and C", "eV": {"r²SCAN": 0.26, "HSE06": 0.3, "PBEsol": 0.14}, "initial-state_part_in_r²SCAN_eV": 1.71, "final-state_part_in_r²SCAN_eV": -1.45}], "in_r²SCAN": {"bader_charge_without_and_with_the_hole_e": [3.14, 2.25], "species'_gain_of_bader_electrons_with_the_hole": 0.17, "correction_for_the_hole's_images_already_included_eV": 2.74}}, {"line": "C 1s", "atom": "C3", "which_is": "C in MeSO3H, bonded to 3 H and S", "atoms_like_it_with_itself": 1, "bond_lengths_ang": {"H": [1.09, 1.09, 1.09], "S": [1.75]}, "height_over_the_clean_face's_outermost_heavy_atom_ang": 2.8, "binding_energy_eV": {"r²SCAN": 292.23, "HSE06": 292.33, "PBEsol": 292.12}, "shifts": [{"from": "free MeSO3H's C bonded to 3 H and S", "eV": {"r²SCAN": 0.1, "HSE06": 0.12, "PBEsol": 0.02}, "initial-state_part_in_r²SCAN_eV": 1.09, "final-state_part_in_r²SCAN_eV": -0.99}], "in_r²SCAN": {"bader_charge_without_and_with_the_hole_e": [-0.12, -1.21], "species'_gain_of_bader_electrons_with_the_hole": 0.12, "correction_for_the_hole's_images_already_included_eV": 2.96}}, {"line": "O 1s", "atom": "O4", "which_is": "O in MeSO3H, bonded to H and S", "atoms_like_it_with_itself": 1, "bond_lengths_ang": {"H": [0.99], "S": [1.56]}, "hydrogen_bonds": ["donated to O, 2.08 Å from the H"], "height_over_the_clean_face's_outermost_heavy_atom_ang": 1.5, "binding_energy_eV": {"r²SCAN": 539.86, "HSE06": 539.92, "PBEsol": 539.69}, "shifts": [{"from": "the substrate's own line", "eV": {"r²SCAN": 4.65, "HSE06": 4.72, "PBEsol": 4.34}, "initial-state_part_in_r²SCAN_eV": 3.13, "final-state_part_in_r²SCAN_eV": 1.52}, {"from": "free MeSO3H's O bonded to H and S", "eV": {"r²SCAN": -0.44, "HSE06": -0.4, "PBEsol": -0.56}, "initial-state_part_in_r²SCAN_eV": 1.03, "final-state_part_in_r²SCAN_eV": -1.47}], "in_r²SCAN": {"bader_charge_without_and_with_the_hole_e": [-1.3, -0.8], "species'_gain_of_bader_electrons_with_the_hole": 0.17, "correction_for_the_hole's_images_already_included_eV": 2.72}}, {"line": "Hf 4f7/2", "atom": "Hf5", "which_is": "surface Hf bonded to 6 O, and to O of the species", "atoms_like_it_with_itself": 2, "bond_lengths_ang": {"O": [2.02, 2.1, 2.13, 2.14, 2.15, 2.26], "species O": [2.39]}, "height_over_the_clean_face's_outermost_heavy_atom_ang": -1.9, "binding_energy_eV": {"r²SCAN": 21.55, "HSE06": 21.55, "PBEsol": 21.19}, "shifts": [{"from": "the substrate's own line", "eV": {"r²SCAN": 0.23, "HSE06": 0.24, "PBEsol": 0.22}, "initial-state_part_in_r²SCAN_eV": 0.16, "final-state_part_in_r²SCAN_eV": 0.07}], "in_r²SCAN": {"bader_charge_without_and_with_the_hole_e": [2.66, 2.81], "range_of_the_like_atoms'_initial-state_shifts_from_this_one_eV": [0.0, 0.07], "correction_for_the_hole's_images_already_included_eV": 2.3}}], "agreement_of_the_functionals": {"shifts_whose_sign_they_agree_on": 5, "shifts_whose_sign_they_disagree_on": 0, "other_shifts_within_0.1_eV_of_zero_in_one_or_more": 2, "their_mean_span": "0.17 eV, or 14% of the shifts' mean size"}, "clean_face's_top_atoms'_binding_energies_in_r²SCAN_eV": ["O bonded to H and Hf, 0.0 Å deep: 535.96", "Hf bonded to 7 O, 1.9 Å deep: 21.28", "Hf bonded to 7 O, 2.2 Å deep: 21.59", "O bonded to H and 2 Hf, 0.6 Å deep: 536.22", "O bonded to 3 Hf, 1.3 Å deep: 534.75", "O bonded to 3 Hf, 1.2 Å deep: 535.15", "Hf bonded to 6 O, 1.9 Å deep: 21.52", "O bonded to 4 Hf, 2.8 Å deep: 535.51", "O bonded to 3 Hf, 2.0 Å deep: 534.75", "O bonded to 3 Hf, 1.7 Å deep: 535.11", "O bonded to 3 Hf, 3.2 Å deep: 535.19"], "structure": {"about": "In Å, with z along the outward normal. The atoms with lines are numbered, and the rest of the species and the slab's nearest atoms follow.", "cell_ang": [[11.87, 0.0, 0.0], [-4.945, 11.033, 0.0], [0.0, 0.0, 25.0]], "atoms": ["O1 0.00 0.00 0.00", "S2 -0.58 -1.13 0.69", "C3 0.01 -1.09 2.34", "O4 -2.11 -0.90 0.96", "Hf5 -0.18 0.32 -2.36", "O -0.34 -2.48 0.20", "H -0.22 -0.11 2.76", "H 1.08 -1.23 2.25", "H -0.46 -1.89 2.89", "H -2.63 -0.85 0.12", "O -0.11 0.08 -4.37", "H -3.70 0.63 -0.82", "O -4.18 -0.21 -1.11", "O 1.85 0.86 -2.26", "O -1.49 -1.25 -1.75", "O 0.92 -1.52 -2.42", "O -0.60 2.36 -1.85", "O -2.24 0.76 -3.16", "Hf -0.32 -3.13 -2.10", "H 1.92 -3.20 -0.70", "O 1.44 -3.93 -1.16", "H -2.09 2.00 -0.03", "O -2.92 2.06 -0.52", "Hf -3.22 -1.25 -2.80", "O 2.70 -1.56 -0.46", "Hf 2.91 -0.99 -2.41", "O -1.26 -5.04 -1.80", "H 3.55 -1.62 -0.03", "Hf -1.88 0.89 -5.24", "Hf -2.67 2.70 -2.46", "O -4.42 -2.82 -2.23"]}, "run_times": ["the ground state of a slab in VASP, in PBEsol and then r²SCAN and then HSE06, with its answer to a field (135 atoms): 4,842 s on 16 vCPUs (AMD EPYC).", "a core hole of a slab in VASP, in PBEsol and then r²SCAN and then HSE06, 5 runs (135 atoms): 1,559 to 2,998 s each on 16 vCPUs (AMD EPYC, Intel Xeon)."]}